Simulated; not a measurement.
{"subject": "Segregation of Ti in place of Si to the coincidence interface of Si-terminated CoSi2(111) with two sheets of graphene", "series": ["Guests in place of Si at the coincidence interface of Si-terminated CoSi2(111) with two sheets of graphene, in which the guest changes", "Ti in place of Si at the interfaces of CoSi2 (fluorite), in which the other material or the faces that meet changes"], "method": "Plane-wave PAW r²SCAN+rVV10, at a cutoff of 510 eV, with no spin–orbit coupling, zero-point energy or entropy. The periodic cell has 192 sites and one guest for every 1.10 nm² of the interface, 11.3 Å from its images. Its size is fixed, and its second interface, whose atoms are held, is 13.9 Å away across the CoSi2. The learned potential PET-MAD proposed forms at the interface from 48 starts. r²SCAN+rVV10 relaxed 10 of those forms, mostly the likeliest to be lowest. The perfect crystal, in a cell of 96 sites, was searched likewise. Throughout, the perfect crystal included, the guest replaces one Si atom. It may prefer another sort of site, which isn't compared here. A guest beside a vacancy wasn't tried, and a large one may lie lower there. Nor was it tried on the sites of the C or inside that, where it may lie lower. Relaxations ran to 0.015 eV/Å, looser than the program's default, on 4 k-points with a Gaussian smearing of 0.25 eV. Each energy is a single point on 27 k-points, at a smearing of 0.15 eV, with a search for lower electronic states, extrapolated to no smearing. In those the program solves a few k-points and interpolates to the rest, which isn't its default, and the search's trials take a coarser mesh. The other cells' meshes are about as dense. The other methods are such single points on r²SCAN+rVV10's lowest structures, scaled to their own volume of CoSi2: rev-vdW-DF2 (390 eV, lengths × 1.0081) and RPBE+D4 (390 eV, lengths × 0.994). Neighbours are an element's atoms up to 1.25 times as far as its nearest. A segregation energy is a form's energy less that of the guest's lowest form in the perfect crystal, so a negative one means that the interface binds it. Whether the guest would dissolve or precipitate isn't tested.", "known_errors": "In our tests on 6 cases at interfaces, twice the area moved the lowest segregation energy by 0.04 eV on average (8% of the mean size, and at most 0.11 eV), and the change in the work of separation by 0.07 eV on average (8% of the mean size, and at most 0.18 eV). Harder searches on other potentials found a form over 0.05 eV lower, in the bulk or at the interface, in none of 20 random cases, and on the faces in 4 of 20. None of those tests had a compound wire or SiO2. ", "lab_check": "Too few measurements could be compared to pass or fail our segregation energies at interfaces. Against the only one, a loosely measured enthalpy at Al's interface with Al₂O₃, r²SCAN bound the guest too weakly, by 57% of the measured size.", "clean_interface": {"method": "r²SCAN+rVV10", "surface_cells_of_wire_and_partner": [3, 7], "angle_between_their_shortest_lattice_vectors_deg": 10.9, "wire_strain_percent": 0, "partner_principal_strains_percent": [0.1, 0.1], "wire_thickness_A": 13.9, "partner_thickness_A": 6.7, "wire_atoms_in_a_full_layer": 27, "wire_atoms_added_at_the_interface": 0, "wires_outer_layers": [{"atoms": 27, "spacing_from_the_partners_first_layer_A": 4.1}], "pairs_across_the_interface": {"Co-C": {"shortest_A": 4.15}, "Si-C": {"shortest_A": 3.4}}, "a_layer_of_the_wire": "It has 3 planes, over which its values are means. The outermost plane is 3.41 Å from the partner's first layer.", "work_of_separation_J_m2": 0.4, "work_of_parting_one_layer_within_the_wire_J_m2": 3.67, "found_by": "learned potentials' searches over translations and the number of the wire's formula units, with the lowest forms relaxed in r²SCAN+rVV10. The orientation and termination were chosen, and the interface was kept sharp."}, "in_the_perfect_crystal": [{"form": "in place of Si", "r²SCAN+rVV10": {"site_without_the_guest": {"neighbours": "4 Co at a mean 2.30 Å and 6 Si at a mean 2.65 Å", "Voronoi_volume_A3": 13.4}, "guest_to_neighbours_A": {"Co": [2.34, 2.34, 2.34, 2.34], "Si": [2.69, 2.69, 2.69, 2.69, 2.69, 2.69]}, "guest_Voronoi_volume_A3": 14.0, "largest_move_of_the_host_A": 0.05, "guest_Bader_charge_e": 1.43}}], "at_the_interface": [{"form": "in place of Si, 4.6 Å from the plane", "such_places_per_nm2": 8.2, "r²SCAN+rVV10": {"site_without_the_guest": {"neighbours": "4 Co at a mean 2.29 Å and 6 Si at a mean 2.65 Å", "Voronoi_volume_A3": 13.4}, "guest_to_neighbours_A": {"Co": [2.34, 2.36, 2.36, 2.36], "Si": [2.66, 2.67, 2.67, 2.7, 2.7, 2.7]}, "guest_Voronoi_volume_A3": 14.0, "largest_move_of_the_host_A": 0.11, "guest_Bader_charge_e": 1.43, "segregation_energy_eV": -0.21}}, {"form": "off its site, 3.8 Å from the plane, with one Si site left empty 2.0 Å away", "such_places_per_nm2": 2.73, "r²SCAN+rVV10": {"site_without_the_guest": {"neighbours": "3 Co at a mean 2.26 Å and 3 Si at a mean 2.59 Å", "Voronoi_volume_A3": 19.1}, "guest_off_that_site_A": 2.05, "guest_to_neighbours_A": {"Si": [2.44, 2.44, 2.44, 2.49, 2.49, 2.49, 2.54], "Co": [2.55, 2.55, 2.55, 2.67, 2.67, 2.68]}, "guest_Voronoi_volume_A3": 11.7, "largest_move_of_the_host_A": 0.21, "guest_Bader_charge_e": 1.3, "segregation_energy_eV": -0.19}}, {"form": "off its site, 3.8 Å from the plane, with one Si site (the roomiest) left empty 2.0 Å away", "such_places_per_nm2": 2.73, "r²SCAN+rVV10": {"site_without_the_guest": {"neighbours": "3 Co at a mean 2.26 Å and 3 Si at a mean 2.59 Å", "Voronoi_volume_A3": 19.4}, "guest_off_that_site_A": 2.05, "guest_to_neighbours_A": {"Si": [2.44, 2.44, 2.44, 2.49, 2.49, 2.49, 2.54], "Co": [2.55, 2.55, 2.55, 2.67, 2.67, 2.68]}, "guest_Voronoi_volume_A3": 11.7, "largest_move_of_the_host_A": 0.21, "guest_Bader_charge_e": 1.3, "segregation_energy_eV": -0.18}}, {"form": "off its site, 3.8 Å from the plane, with one Si site left empty 2.1 Å away", "such_places_per_nm2": 2.73, "r²SCAN+rVV10": {"site_without_the_guest": {"neighbours": "3 Co at a mean 2.27 Å and 3 Si at a mean 2.59 Å", "Voronoi_volume_A3": 19.3}, "guest_off_that_site_A": 2.06, "guest_to_neighbours_A": {"Si": [2.44, 2.44, 2.44, 2.49, 2.49, 2.49, 2.54], "Co": [2.55, 2.55, 2.55, 2.67, 2.67, 2.68]}, "guest_Voronoi_volume_A3": 11.7, "largest_move_of_the_host_A": 0.21, "guest_Bader_charge_e": 1.3, "segregation_energy_eV": -0.17}}, {"form": "in place of Si, 3.1 Å from the plane (the tightest site)", "such_places_per_nm2": 8.2, "r²SCAN+rVV10": {"site_without_the_guest": {"neighbours": "4 Co at a mean 2.30 Å and 6 Si at a mean 2.62 Å", "Voronoi_volume_A3": 13.1}, "guest_to_neighbours_A": {"Co": [2.32, 2.32, 2.32, 2.44], "Si": [2.59, 2.59, 2.6, 2.74, 2.74, 2.74]}, "guest_Voronoi_volume_A3": 13.9, "largest_move_of_the_host_A": 0.09, "guest_Bader_charge_e": 1.41, "segregation_energy_eV": -0.15}}], "lowest_form": {"segregation_energy_eV": {"r²SCAN+rVV10": -0.21, "rev-vdW-DF2": -0.16, "RPBE+D4": -0.22}, "agreement": "The methods agree on the sign. In r²SCAN+rVV10, rev-vdW-DF2 and RPBE+D4 the interface binds the guest. They span 0.06 eV, or 27% of the largest."}, "cohesion": {"method": "The cell is parted between its two materials by 13 Å of vacuum, with a dipole correction, and relaxed. The change in the work of separation is the guest's energy on the faces less that in its lowest form at the interface (Rice and Wang's measure), so a positive one strengthens it and a negative one embrittles it. This is ideal brittle parting, with no plasticity, and it matters only as far as the guest gathers there. r²SCAN+rVV10 relaxed 3 of the potential's forms on the faces. The two materials stay joined at the cell's second interface.", "lab_check": "This sort missed its lab check, of the sign of a guest's effect on adhesion. With the guest in the lowest form that counted on either face, r²SCAN (in some cases r²SCAN+rVV10) had the right sign in 12 of 13 cases where it lowers a measured adhesion, and in 6 of 11 where it raises one (3 of 11 before we found values on oxides' faces unsound, and stopped counting them). With the guest kept on the wire's face those were 9 of 13 and 9 of 11. Most of the measurements are loose, and a bare face can be far more reactive than a real one.", "with_the_guest_on_the_face_of_the_wire": {"form": "in place of Si, 2.9 Å beneath the outermost plane of the face of CoSi2", "r²SCAN+rVV10": {"site_without_the_guest": {"neighbours": "4 Co at a mean 2.29 Å and 6 Si at a mean 2.65 Å", "Voronoi_volume_A3": 13.4}, "guest_to_neighbours_A": {"Co": [2.34, 2.36, 2.36, 2.36], "Si": [2.66, 2.66, 2.67, 2.7, 2.7, 2.7]}, "guest_Voronoi_volume_A3": 14.0, "largest_move_of_the_host_A": 0.11, "guest_Bader_charge_e": 1.43, "change_in_work_function_eV": 0.0, "segregation_energy_eV": -0.2}, "change_in_work_of_separation_eV_per_guest": {"r²SCAN+rVV10": 0.01, "rev-vdW-DF2": 0.01, "RPBE+D4": 0.03}, "at_this_coverage": {"r²SCAN+rVV10": {"J_m2": 0.0, "percent_of_the_clean_work": 0.4}}, "agreement": "In r²SCAN+rVV10, rev-vdW-DF2 and RPBE+D4 the value is within 0.05 eV of zero."}, "with_the_guest_on_the_face_of_the_other_material": "No form there counted, so there's no value, though that parting may be the easier one."}, "structure": {"about": "The lowest form at the interface, relaxed in r²SCAN+rVV10, in Å, from the guest outwards. The interface is normal to z.", "cell": [[5.63, 9.751, 0.0], [-11.259, 0.0, 0.0], [0.0, 0.0, 20.642]], "atoms": "Ti 0.00 0.00 0.00; Co 0.00 0.00 2.34; Co 0.00 -2.20 -0.84; Co -1.91 1.10 -0.84; Co 1.91 1.10 -0.83; Si -1.90 1.10 1.50; Si 1.91 1.10 1.50; Si 0.00 -2.20 1.50; Si -1.88 -1.09 -1.59; Si 1.89 -1.09 -1.59; Si 0.00 2.18 -1.59; Si -1.89 -1.09 2.89; Si 1.89 -1.09 2.89; Si 0.00 2.18 2.89; Si -1.88 -3.24 -0.06; Si -3.75 0.00 -0.06; Si 1.88 -3.24 -0.06; Si -1.87 3.26 -0.06; Si 3.75 0.00 -0.06; Si 1.87 3.26 -0.06; Si 0.01 -2.15 -3.14; Si -1.86 1.09 -3.14; Si 1.89 1.09 -3.14; Co -3.77 0.00 2.23; Co -1.89 -3.26 2.23; Co -1.88 3.26 2.23; Co 1.88 3.26 2.23; Co 3.77 0.00 2.23; Co 1.89 -3.26 2.23; Co -3.76 -2.17 -0.84; Co 3.76 -2.17 -0.84; Co 0.00 4.35 -0.84; Co -1.87 -1.07 -3.89; Co 1.89 -1.07 -3.89; Co 0.01 2.18 -3.89; Si -3.75 -2.16 1.46; Si 0.00 4.33 1.46; Si 3.75 -2.16 1.46; Si 0.00 -4.36 -1.58; Si -3.78 2.19 -1.58; Si 3.78 2.18 -1.59; Si 0.01 0.01 -4.66; Si -3.75 2.17 2.88; Si 3.75 2.17 2.88; Si 0.00 -4.33 2.89; Si -3.74 -2.15 -3.14; Si 3.77 -2.15 -3.14; Si 0.01 4.35 -3.14; Co 5.63 1.09 -0.84; Co 3.76 4.34 -0.84; Co 0.01 -4.32 -3.88; Co -3.74 2.18 -3.88; Co 3.77 2.18 -3.88; Si 5.63 1.09 1.47; Si 3.76 4.33 1.47; Si -3.75 -4.33 -1.58; Si -5.63 -1.08 -1.58; Si -1.86 -3.24 -4.66; Si -3.74 0.01 -4.66; Si 1.89 -3.24 -4.66; Si -1.86 3.26 -4.66; Si 3.77 0.01 -4.66; Si 1.89 3.26 -4.66; C 0.75 -0.18 6.29; C -0.59 -0.64 6.29; Si -3.76 -4.33 2.88; Si -5.63 -1.09 2.89; C 1.01 1.21 6.28; Si -5.63 -3.25 -0.06; Si 5.63 3.25 -0.05; C -1.67 0.29 6.28; Si -1.86 -1.07 -6.18; Si 5.64 1.09 -3.14; Si 1.89 -1.07 -6.18; Si 3.76 4.35 -3.14; Si 0.01 2.18 -6.18; C -0.06 2.14 6.28; C 1.82 -1.11 6.29; C -1.40 1.68 6.28; C -0.86 -2.03 6.28; Co -5.63 -3.25 2.23; Co 5.63 3.25 2.23; Co -3.74 -4.32 -3.88; Co -5.62 -1.07 -3.88; C 2.35 1.68 6.28; C 1.55 -2.50 6.29; Co 0.02 0.02 -6.95; C 0.21 -2.96 6.28; C -3.01 -0.18 6.28; C 3.16 -0.64 6.29; C -2.20 -2.50 6.28; C 3.43 0.75 6.28; C 0.21 3.54 6.28; C -2.47 2.61 6.29; C -3.27 -1.57 6.28; C 2.62 3.07 6.28; C -4.08 0.75 6.29; Si 0.01 -4.32 -6.18; Si -3.74 2.18 -6.18; Si 3.77 2.18 -6.18; C 1.55 4.00 6.29; C 2.62 -3.43 6.28; C -0.06 -4.36 6.28; C -3.81 2.14 6.29; C 4.23 -1.57 6.28; C -0.86 4.47 6.28; C -2.20 4.00 6.28; C -2.47 -3.89 6.28; Co -1.86 -3.24 -6.95; Co -3.74 0.02 -6.95; Co 1.89 -3.24 -6.95; Co -1.86 3.26 -6.95; Si 0.01 -2.15 -7.60; Co 3.77 0.01 -6.95; Si -1.86 1.10 -7.60; Co 1.89 3.26 -6.95; Si 1.89 1.10 -7.60; C 4.77 1.22 6.28; Si -5.62 -3.24 -4.66; Si 5.64 3.26 -4.66; C -1.40 -4.82 6.28; C -4.61 -2.04 6.28; C 3.96 3.54 6.28; C 2.36 -4.82 6.28; C -5.42 0.29 6.28; Si -3.74 -4.32 -6.18; Si -5.62 -1.07 -6.18; C 5.04 2.61 6.28; C -5.69 -1.11 6.28; C -3.81 -4.36 6.29; C -4.88 -3.43 6.29; Co 7.51 4.34 -0.83; Si -3.74 -2.15 -7.60; Si 3.77 -2.16 -7.60; Si 0.01 4.35 -7.60; Si 7.51 4.33 1.47; Si -7.51 -4.33 -1.58; Si -7.50 -4.33 2.88; Si 7.52 4.35 -3.14; C 6.38 3.07 6.29; Co -7.49 -4.32 -3.88; Co -5.61 -3.23 -6.95; Co 5.65 3.27 -6.95; Si 5.64 1.10 -7.60; Si 3.77 4.35 -7.60; C -6.22 -3.89 6.28; C 0.82 -0.14 9.63; C -0.25 0.79 9.64; C 0.55 -1.53 9.63; C -1.59 0.32 9.64; C -0.79 -2.00 9.64; C -1.86 -1.07 9.64; C 2.16 0.32 9.63; C 0.01 2.18 9.64; C 1.62 -2.46 9.63; C -7.30 -2.96 6.28; C -2.67 1.25 9.63; C 1.35 2.65 9.64; C 2.43 1.72 9.64; C 6.64 4.46 6.28; C 3.23 -0.60 9.63; C -1.06 3.11 9.64; C -1.06 -3.39 9.64; C -2.40 2.65 9.63; C -3.20 -1.53 9.64; C 2.96 -2.00 9.63; C -4.01 0.79 9.63; C 1.36 -3.85 9.64; C -4.27 -0.60 9.64; C 0.01 -4.32 9.64; C 1.62 4.04 9.63; C 3.77 2.18 9.64; Si -7.49 -4.32 -6.18; C -2.40 -3.85 9.63; C -3.47 -2.93 9.63; C 4.57 -0.14 9.64; C -0.79 4.50 9.64; C -3.47 3.57 9.63; C 4.84 1.25 9.64; C 2.43 -4.78 9.64; C 2.96 4.50 9.63; C 4.04 3.57 9.64; C -5.62 -1.07 9.64; C -4.81 -3.39 9.63; Si 7.52 4.35 -7.60; C -5.88 -2.46 9.64; C 6.18 1.72 9.63; C 5.38 4.04 9.64; C -5.08 -4.78 9.63; C 6.45 3.11 9.63; C -7.22 -2.93 9.64; C -7.49 -4.32 9.64"}, "run_times": ["r²SCAN+rVV10 stresses of the perfect crystal, for its lattice, in the DFT code (3 atoms): 8 s on 16 vCPUs (AMD EPYC).", "relaxations with the learned potential PET-MAD, which propose the guest's sites, 3 runs (96 to 192 atoms): 68 to 302 s each on 16 vCPUs (AMD EPYC).", "r²SCAN+rVV10 relaxation, 21 runs (96 to 192 atoms): 80 to 3,690 s each on 8 vCPUs (AMD EPYC, AMD EPYC 9755, Intel Xeon).", "r²SCAN+rVV10 single point, with a search for lower electronic states, in the DFT code, 2 runs (96 atoms): 564 to 682 s each on 8 vCPUs (AMD EPYC, Intel Xeon).", "rev-vdW-DF2 stresses of the perfect crystal, for its lattice, in the DFT code (3 atoms): 11 s on 16 vCPUs (AMD EPYC).", "rev-vdW-DF2 single point, with a search for lower electronic states, in the DFT code, 2 runs (96 atoms): 254 to 304 s each on 8 vCPUs (AMD EPYC).", "RPBE+D4 stresses of the perfect crystal, for its lattice, in the DFT code (3 atoms): 8 s on 16 vCPUs (AMD EPYC).", "RPBE+D4 single point, with a search for lower electronic states, in the DFT code, 2 runs (96 atoms): 206 to 412 s each on 8 vCPUs (AMD EPYC, Intel Xeon).", "r²SCAN+rVV10 single point, with a search for lower electronic states, in the DFT code (192 atoms): 673 s on 16 vCPUs (AMD EPYC).", "r²SCAN+rVV10 single point, with a search for lower electronic states, in the DFT code, 7 runs (192 atoms): 34 to 74 s each on one H100.", "rev-vdW-DF2 single point, with a search for lower electronic states, in the DFT code (192 atoms): 1,513 s on 16 vCPUs (Intel Xeon).", "rev-vdW-DF2 single point, with a search for lower electronic states, in the DFT code, 2 runs (192 atoms): 21 to 27 s each on one H200.", "RPBE+D4 single point, with a search for lower electronic states, in the DFT code (192 atoms): 258 s on 16 vCPUs (AMD EPYC).", "RPBE+D4 single point, with a search for lower electronic states, in the DFT code, 2 runs (192 atoms): 22 to 26 s each on one H200.", "r²SCAN+rVV10 single point, with a search for lower electronic states, in the DFT code (192 atoms): 79 s on one H200.", "rev-vdW-DF2 single point, with a search for lower electronic states, in the DFT code (192 atoms): 29 s on one H100.", "RPBE+D4 single point, with a search for lower electronic states, in the DFT code (192 atoms): 32 s on one H100."]}